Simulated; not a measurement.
{"formula": "AuSnSe2", "space_group": "R-3m", "property": "optical response and colour of a metal", "method": {"name": "r²SCAN+rVV10", "program": "dft", "known_error": "In our tests on 21 metals, its reflectance near 633 nm missed the measured one by 4 percentage points in the median, but by 19 to 28 in copper, TiN and AuAl₂, and in an earlier test by 38 in VN."}, "notes": ["The spectrum is that of independent particles, without local fields or spin–orbit coupling. The free electrons' damping isn't calculated, but taken as 0.1 eV. The transitions between bands are smeared by 0.1 eV, and their lifetimes, which would smooth peaks and dips, are left out.", "A reflectance is a flat surface's at normal incidence, and the colour is that of its mirror reflection in daylight. They and ε are means over polarisations. The film is free-standing and has that mean ε, and the sunlight is AM1.5G. The sphere is far smaller than the wavelength, and a value for a range is a mean over photon energy.", "r²SCAN+rVV10 puts the filled d bands of Au too high, so any transitions from them begin too low, in a true metal by some tenths of an eV.", "The lowest plasmon is taken as the first energy at which ε₁ rises through zero with an ε₂ under 2, or under 5 if that zero is sharp. The strongest peak of energy loss can lie far higher."], "caution": "The crystal's structure or ground state is in some doubt; see the notes after the results.", "structure": {"cell": {"a": 4.155, "c": 23.262}, "sites": [["Au", "3a", 0, 0, 0], ["Sn", "3b", 0, 0, 0.5], ["Se", "6c", 0, 0, 0.1022]], "relaxed_in": "r²SCAN+rVV10", "starting_structure": "a calculated one from the Alexandria database"}, "values": {"unscreened_plasma_energy_of_free_electrons_eV": 3.28, "least_unscreened_plasma_energy_over_polarisations_eV": 2.85, "polarisation_of_plasmon_and_onset": "along c", "lowest_plasmon_eV": 1.14, "interband_onset_eV": 1.59, "width_of_clear_window_above_plasmon_eV": 0.45, "reflectance_percent": {"450 nm": 28, "550 nm": 28, "633 nm": 30, "650 nm": 31}, "permittivity_at_633_nm": {"ε1": 8.5, "ε2": 5.8}, "interband_ε2": {"0.5 eV": 0.0, "0.75 eV": 0.0, "1 eV": 0.0, "1.25 eV": 0.13, "1.5 eV": 0.63, "2 eV": 5.7, "3 eV": 5.6, "5 eV": 9.4}, "colour_CIELAB": {"L*": 60, "a*": 2, "b*": 0, "C*": 2}, "sunlight_absorbed_by_an_opaque_piece_percent": 68, "daylight_through_a_10_nm_film_percent": 52, "width_of_hyperbolic_range_eV": 0.11, "absorption_of_a_small_sphere_in_water_um2_per_um3": {"400 to 700 nm": 8.0, "700 to 1350 nm": 5.2}, "mean_interband_ε2_from_800_to_2500_nm": 0.13}, "ground_state": {"method": "r²SCAN+rVV10", "program": "dft", "energy_above_hull_meV_per_atom": 195, "magnetic_order": "none"}, "notes_on_the_results": {"notes": ["The free electrons' plasma energy is 3.28 eV (2.9 across c and 4.0 along c). The plasmon is given for light polarised along c, where the crystal conducts best. With the transitions between bands, the lowest plasmon lies at 1.14 eV, where that polarisation's ε₁ rises through zero and ε₂, with the free electrons' part, is 1.1. By axis, the lowest plasmons are: 0.93 eV across c and 1.14 eV along c.", "Up to 8 eV, the mean ε₂ of the transitions between bands has local peaks of 6.5 at 2.4 eV and 15 at 4.4 eV. For light polarised along c, the ε₂ of the transitions between bands first reaches 1 at 1.59 eV. It stays under 1 from the plasmon up to 1.59 eV, which is a clear window of 0.45 eV.", "At 633 nm, depending on the polarisation, it reflects 29% across c and 32% along c, a contrast of 3 points.", "Between 0.5 and 5 eV, a small sphere of it in water absorbs with its most prominent peak at 0.81 eV, where its cross-section for each volume is 37 μm² per μm³ and ε is −3.2 + 1.5i for the polarisation that absorbs most. By 5 eV that cross-section has risen further, to 51. The sphere's plasmon needs ε₁ near −3.5 and a small ε₂.", "From 0.98 eV to 1.09 eV the crystal is hyperbolic: ε₁ is negative for one polarisation and positive for another, and in both larger in size than ε₂. The loss matters least at 1.02 eV, where ε is 1.7 + 0.76i across c and −3.5 + 1.5i along c. Its lower end is set by the positive ε₁, and just beyond it ε is 0.76 + 0.88i across c. Its upper end is set by the negative ε₁, and just beyond it ε is −1.1 + 1.2i along c.", "The remaining notes are on the crystal's structure and ground state.", "Another structure of this formula, one built by analogy with a form of AgSnSe₂, in space group R-3m too but with its atoms arranged differently, lies 75 meV per atom below the crystal."]}, "run_times": {"this_property": ["r²SCAN+rVV10 single point with independent-particle optics (4 atoms, 578 k-points, 289-point k-mesh for the optics, 66 bands, k·p interpolation between the k-points): 73 s on 4 vCPUs (Intel Xeon)."]}}